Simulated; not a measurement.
{"formula": "Ta2NbZn", "space_group": "P2_1/m", "property": "relaxed structure and formation energy", "method": {"name": "r²SCAN", "program": "dft", "known_error": "On alloys and other crystals with few anions or none in our tests, it missed measured formation enthalpies by 0.05 eV per atom and volumes by 1.5% on average. Its competing phases and elements may have used any of our builds. Put on one zero, their energies agreed within 0.13 meV per atom in nine of ten, but about one magnetic run in fifty ended in another state."}, "notes": ["A learned potential took the relaxation's first steps, and DFT finished it. No distortion of lower symmetry was looked for, except any that an order of spins or orbitals brings, so the crystal may be unstable against one.", "The values with spin–orbit coupling rest on a further run, with no atom moved. All the others leave it out.", "The hull is built from a list of measured and predicted phases of these elements, in the same method. Most of those were relaxed by a learned potential and then loosely by DFT, which in a few left the potential's cell as it was.", "In our tests the cohesive energies of 22 transition metals missed by 0.4 eV per atom on average, and a compound carries its elements' errors in proportion.", "The states at the Fermi level are averaged over about 0.1 eV.", "A label such as Ta1 counts that element's sites, in the structure's order.", "The formation energy is relative to bcc Ta, bcc Nb and hcp Zn.", "Our list of phases has no other structure of this formula, so none was compared."], "structure": {"cell": {"a": 2.847, "b": 4.629, "c": 10.458, "beta": 97}, "sites": [["Ta", "2e", 0.0681, 0.25, 0.1904], ["Ta", "2e", 0.6313, 0.25, 0.9294], ["Nb", "2e", 0.1405, 0.25, 0.671], ["Zn", "2e", 0.518, 0.25, 0.4325]], "relaxed_in": "r²SCAN", "before_relaxation": {"source": "a calculated one from the Alexandria database", "space_group": "P2_1/m", "cell": {"a": 2.857, "b": 4.677, "c": 10.526, "beta": 96.94}, "sites": [["Ta", "2e", 0.0716, 0.25, 0.1898], ["Ta", "2e", 0.6307, 0.25, 0.93], ["Nb", "2e", 0.1424, 0.25, 0.6738], ["Zn", "2e", 0.5205, 0.25, 0.4332]]}}, "values": {"formation_energy_eV_per_atom": -0.027, "energy_above_hull_meV_per_atom": 72, "cohesive_energy_eV_per_atom": 5.98, "band_gap_eV": 0.0, "states_at_fermi_level_per_eV_per_atom": 0.88, "unenhanced_sommerfeld_coefficient_mJ_per_K2_per_mol_of_atoms": 2.07, "density_g_per_cm3": 12.63, "volume_Å3_per_atom": 17.1, "magnetic_order": "none", "formation_energy_with_spin_orbit_eV_per_atom": -0.029, "band_gap_with_spin_orbit_eV": 0.0, "states_at_fermi_level_with_spin_orbit_per_eV_per_atom": 0.9, "dimensions_of_bonding": 3, "is_polar": false, "nearest_neighbours_Å": {"Ta–Zn": 2.7, "Nb–Zn": 2.78, "Ta–Ta": 2.81}, "neighbours": {"Ta1": "2 Zn at 2.70 and 3.14 Å, 8 Ta (5 at 2.81 to 2.86 and 3 at 3.21 to 3.33 Å) and 4 Nb (2 at 2.83 and 2 at 3.43 Å)", "Ta2": "12 Ta at 2.81 to 3.34 Å and 2 Nb at 2.89 and 3.22 Å", "Nb": "6 Zn at 2.78 to 3.09 Å, 6 Ta at 2.83 to 3.43 Å and 2 Nb at 2.85 Å", "Zn": "2 Ta at 2.70 and 3.14 Å, 4 Zn (2 at 2.72 and 2 at 2.85 Å) and 6 Nb at 2.78 to 3.09 Å [distorted anticuboctahedron]"}, "lowest_mixture_of_other_formulas": [{"formula": "Ta", "space_group": "P-42_1m", "share_of_atoms": 0.476, "formation_energy_eV_per_atom": -0.01, "lies_below_the_elements_reference": true, "structure_is_from": "the Materials Project"}, {"formula": "Nb6Zn7", "space_group": "R-3m", "share_of_atoms": 0.464, "formation_energy_eV_per_atom": -0.204, "structure_is_from": "the Materials Project"}, {"formula": "Ta2Nb3", "space_group": "C2/m", "share_of_atoms": 0.059, "formation_energy_eV_per_atom": -0.005, "structure_is_by_analogy": true}], "energy_above_that_mixture_meV_per_atom": 72}, "notes_on_the_results": {"notes": ["No lower state came from starting with parallel or opposed spins."]}, "run_times": {"relaxation_and_ground_state": ["The learned potential PET-MAD, first guess at the structure, which DFT may not use (8 atoms): 19 s on 4 vCPUs (AMD EPYC).", "r²SCAN single point, 14 runs (8 atoms): from 11 s (64 k-points, spin-polarised) to 34 s (252 k-points, spin-polarised, light settings) on 4 vCPUs (AMD EPYC), summing to 5.2 min.", "r²SCAN single point, 6 runs: from 11 s (16 atoms, 120 k-points, spin-polarised, light settings) to 24 s (16 atoms, 126 k-points, spin-polarised, light settings) on 16 vCPUs (AMD EPYC), summing to 1.7 min.", "r²SCAN relaxation, 2 runs (8 atoms): 11 s (264 k-points, 6 steps) and 25 s (704 k-points, 5 steps) on 16 vCPUs (AMD EPYC).", "r²SCAN single point with band energies (8 atoms, 330 k-points, bands at 468 k-points): 15 s on 16 vCPUs (AMD EPYC).", "r²SCAN single point with density of states (8 atoms, 150 k-points, 1,200-point k-mesh for the density of states): 13 s on 16 vCPUs (AMD EPYC).", "r²SCAN+SOC single point with density of states (8 atoms, 150 k-points, 1,200-point k-mesh for the density of states): 29 s on 16 vCPUs (AMD EPYC).", "Together these used 74 vCPU-minutes."]}}